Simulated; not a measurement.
{"formula": "Tl2SnS3", "space_group": "C2/m", "property": "the gap in a hybrid whose share of exact exchange follows the crystal's screening", "method": {"name": "a dielectric-dependent hybrid, starting from the crystal as relaxed in r²SCAN+rVV10", "program": "dft", "run_in": "DD-r²SCANH with spin–orbit coupling", "in_general": "DD-r²SCANH is r²SCAN with a share 1/ε∞ of exact exchange at every range. Elements beyond Ni bring spin–orbit coupling, except beside some lanthanides. Zero-point motion, narrowing wide gaps by up to 1 eV, is omitted. Allowing for both, over 39 solids (Riemelmoser et al., 2026, Nat. Commun. 17, 8323) its mean error was 0.1 eV for gaps under 4.5 eV and 0.4 above. HSE06 rivals it only below 2 eV. The DFT code gives the permittivity and the levels, and our own scripts find the band edges among them.", "caveats": ["This hybrid has no fitted number, but its authors chose r²SCAN as its base by agreement with measured band gaps, and this crystal may have been among those compared."]}, "values": {"band_gap_by_DD-r²SCANH_in_eV": 1.45, "excess_of_the_least_direct_gap_over_the_band_gap_by_DD-r²SCANH_in_eV": 0.28, "electronic_permittivity_by_r²SCAN": 7.57}, "structure": {"cell": {"a": 22.97, "b": 3.851, "c": 7.376, "beta": 93.69}, "sites": [["Tl", "4i", 0.0076, 0, 0.2535], ["Tl", "4i", 0.1614, 0, 0.7854], ["Sn", "4i", 0.3496, 0, 0.7224], ["S", "4i", 0.2172, 0, 0.2815], ["S", "4i", 0.4099, 0, 0.4742], ["S", "4i", 0.4139, 0, 0.9874]], "relaxed_in": "r²SCAN+rVV10", "starting_structure": "a measured one from the Crystallography Open Database"}, "notes_on_the_results": {"notes": ["The DFT code calculated the crystal as relaxed in r²SCAN+rVV10, with no atom moved, in the dielectric-dependent hybrid DD-r²SCANH, which here is r²SCAN with 13.2% exact exchange at every range.", "That share is the inverse of the electronic permittivity, which by perturbation theory in r²SCAN is 7.57, the mean of the principal values 7.20, 7.74 and 7.76.", "Band gap in DD-r²SCANH, with spin–orbit coupling: 1.45 eV, indirect, from Γ to a point near k = (0.04, 0.46, 0). The least direct gap is 1.72 eV, at Γ. Without the coupling the band gap is 1.70 eV. The change that the coupling makes was found on a coarser k-mesh. Here k is in the reciprocal axes of the conventional cell."]}, "run_times": {"this_calculation": ["r²SCAN DFPT permittivity and Born charges with their ground state (12 atoms, 80 k-points, further k-points of its own for the field's response): 91 s on 16 vCPUs (AMD EPYC).", "r²SCAN-based global hybrid single point with band energies, 2 runs (12 atoms): 92 s (15 k-points, bands at 5 k-points) and 3.7 min (64 k-points, bands at 4 k-points) on 16 vCPUs.", "r²SCAN+SOC single point with band energies (12 atoms, 25 k-points, with a search for the band edges over many further k-points): 16 s on 16 vCPUs (Intel Xeon).", "r²SCAN-based global hybrid+SOC single point with band energies (12 atoms, 15 k-points, bands at 2 k-points): 4.2 min on 16 vCPUs (Intel Xeon).", "Together these used 3.0 vCPU-hours."]}}